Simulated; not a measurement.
{"formula": "La6N3SeS2", "space_group": "C2/m", "property": "surface energy and work function", "of": {"face": "(0 0 1)", "termination": "half a plane of N, with La at 0.80 Å and S at 1.30 Å beneath it as cut"}, "method": {"name": "r²SCAN on a slab", "program": "dft", "known_error": "In our r²SCAN tests, work functions were 0.2 eV too low on average and up to 0.7 (37 faces of 16 crystals), and five elements' mean surface energies within 21% of measurement; compounds' are untested."}, "notes": ["The surface stress is rough: in our test on one face of a metal, it went from 0.8 to 1.9 N/m with the mesh and the thickness.", "The cut leaves half of one plane on each side, and a face that ends in a whole plane can have very different values.", "The cut breaks 14.6 La–La (3.53 to 3.89 Å), 11.7 La–S (2.97 Å) and 8.7 La–N (2.63 to 2.69 Å) bonds per nm², for the two new faces together.", "The slab is bare and stoichiometric. A learned potential (PET-OMat) chose its cut and starting positions, from which r²SCAN relaxed it. A reconstruction may have been missed, and no other thickness was tried."], "structure": {"cell": {"a": 17.581, "b": 3.905, "c": 8.114, "beta": 106.37}, "sites": [["La", "4i", 0.1592, 0, 0.1034], ["La", "4i", 0.1776, 0, 0.5643], ["La", "4i", 0.4911, 0, 0.7777], ["N", "2a", 0, 0, 0], ["N", "4i", 0.3322, 0, 0.6689], ["Se", "2c", 0, 0, 0.5], ["S", "4i", 0.3335, 0, 0.1672]], "relaxed_in": "r²SCAN", "starting_structure": "a calculated one from the Alexandria database", "slab": {"atoms": 48, "thickness_A": 15.6, "surface_cell": {"a": 7.81, "b": 9.0, "gamma": 77.5}}}, "values": {"surface_energy_J_per_m2": 1.13, "work_function_eV": 2.76, "tensile_surface_stress_averaged_over_directions_N_per_m": -0.7, "outer_atoms_move_out_from_slab_middle_A": {"N": -0.67}}, "ground_state": {"method": "r²SCAN", "program": "dft", "energy_above_hull_meV_per_atom": 17, "magnetic_order": "none"}, "notes_on_the_results": {"notes": ["Another cut of this face gives 1.19 J/m², as the mean of its two sides.", "Another cut of this face gives 1.08 J/m²."]}, "run_times": {"this_property": ["The learned potential PET-OMat, first guess at the structure, which DFT may not use (12 atoms): 11 s on 4 vCPUs (AMD EPYC).", "The learned potential PET-OMat, screening and relaxations of candidate slabs, 3 runs (at most 112 atoms): from 37 s (1 face) to 3.9 min (16 faces) on 16 vCPUs, summing to 5.4 min.", "r²SCAN relaxation in a fixed cell, 6 runs (cell with vacuum, 6 steps): from 35 s (24 atoms, 50 k-points) to 2.4 min (48 atoms, 16 k-points) on 16 vCPUs, summing to 7.5 min.", "r²SCAN single point, 10 runs: from 25 s (12 atoms, 720 k-points) to 2.2 min (48 atoms, 42 k-points, cell with vacuum) on 16 vCPUs, summing to 12 min.", "Together these used 6.5 vCPU-hours.", "These runs were for 6 cuts of its faces together."]}}